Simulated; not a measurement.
{"formula": "Mg4InGa2", "space_group": "P1", "property": "relaxed structure and formation energy", "method": {"name": "r²SCAN", "program": "dft", "known_error": "On alloys and other crystals with few anions or none in our tests, it missed measured formation enthalpies by 0.05 eV per atom and volumes by 1.5% on average. Its competing phases and elements may have used any of our builds. Put on one zero, their energies agreed within 0.13 meV per atom in nine of ten, but about one magnetic run in fifty ended in another state."}, "notes": ["A learned potential took the relaxation's first steps, and DFT finished it. No distortion of lower symmetry was looked for, except any that an order of spins or orbitals brings, so the crystal may be unstable against one.", "The hull is built from a list of measured and predicted phases of these elements, in the same method. Most of those were relaxed by a learned potential and then loosely by DFT, which in a few left the potential's cell as it was.", "The states at the Fermi level are averaged over about 0.1 eV.", "A label such as Mg1 counts that element's sites, in the structure's order.", "The formation energy is relative to hcp Mg, tetragonal In and α-Ga.", "Our list of phases has no other structure of this formula, so none was compared."], "structure": {"cell": {"a": 6.028, "b": 7.352, "c": 7.283, "alpha": 101.94, "beta": 101.72, "gamma": 104.43}, "sites": [["Mg", "1a", 0, 0, 0], ["Mg", "1a", 0.0215, 0.6854, 0.6031], ["Mg", "1a", 0.2892, 0.9641, 0.3512], ["Mg", "1a", 0.4081, 0.5523, 0.2875], ["Mg", "1a", 0.5015, 0.4945, 0.7604], ["Mg", "1a", 0.5579, 0.1731, 0.0484], ["Mg", "1a", 0.7734, 0.9438, 0.3459], ["Mg", "1a", 0.9697, 0.3586, 0.8198], ["In", "1a", 0.5811, 0.9009, 0.6877], ["In", "1a", 0.8787, 0.5843, 0.1611], ["Ga", "1a", 0.1021, 0.2926, 0.4069], ["Ga", "1a", 0.1984, 0.0984, 0.7], ["Ga", "1a", 0.3253, 0.7543, 0.9935], ["Ga", "1a", 0.667, 0.3201, 0.4501]], "relaxed_in": "r²SCAN", "before_relaxation": {"source": "a calculated one from the Alexandria database", "space_group": "P1", "cell": {"a": 6.23, "b": 7.263, "c": 7.321, "alpha": 100.65, "beta": 102.25, "gamma": 104.28}, "sites": [["Mg", "1a", 0, 0, 0], ["Mg", "1a", 0.0232, 0.6818, 0.602], ["Mg", "1a", 0.2912, 0.9663, 0.3491], ["Mg", "1a", 0.4118, 0.5431, 0.2856], ["Mg", "1a", 0.5014, 0.4857, 0.7563], ["Mg", "1a", 0.5577, 0.1735, 0.0491], ["Mg", "1a", 0.7717, 0.9386, 0.3428], ["Mg", "1a", 0.9762, 0.3582, 0.8238], ["In", "1a", 0.585, 0.9029, 0.6867], ["In", "1a", 0.8823, 0.5841, 0.1579], ["Ga", "1a", 0.0921, 0.297, 0.4048], ["Ga", "1a", 0.1975, 0.0944, 0.698], ["Ga", "1a", 0.3276, 0.7527, 0.9912], ["Ga", "1a", 0.6725, 0.3103, 0.4567]]}}, "values": {"formation_energy_eV_per_atom": -0.081, "energy_above_hull_meV_per_atom": 77, "cohesive_energy_eV_per_atom": 2.21, "band_gap_eV": 0.0, "states_at_fermi_level_per_eV_per_atom": 0.32, "unenhanced_sommerfeld_coefficient_mJ_per_K2_per_mol_of_atoms": 0.76, "density_g_per_cm3": 3.96, "volume_Å3_per_atom": 21.04, "magnetic_order": "none", "dimensions_of_bonding": 3, "is_polar": true, "nearest_neighbours_Å": {"Mg–Ga": 2.71, "Ga–Ga": 2.76, "Mg–In": 2.85}, "neighbours": {"Mg1": "3 Ga (1 at 2.83, 1 at 2.98 and 1 at 3.12 Å), 2 In at 2.85 and 3.46 Å and 6 Mg at 2.89 to 3.36 Å", "Mg2": "4 Ga at 2.82 to 3.15 Å, 3 In (1 at 3.04, 1 at 3.22 and 1 at 3.51 Å) and 8 Mg at 3.12 to 3.75 Å", "Mg3": "4 Ga at 2.74 to 2.90 Å, 6 Mg at 2.89 to 3.39 Å and 2 In at 2.91 and 3.07 Å", "Mg4": "3 Ga (1 at 2.72, 1 at 2.86 and 1 at 2.88 Å), 3 Mg (1 at 3.04, 1 at 3.25 and 1 at 3.39 Å) and 3 In (1 at 3.12, 1 at 3.22 and 1 at 3.24 Å)", "Mg5": "4 Ga at 2.84 to 2.96 Å, 2 In at 3.08 and 3.14 Å and 6 Mg at 3.20 to 3.61 Å", "Mg6": "3 Ga (1 at 2.78, 1 at 2.83 and 1 at 2.95 Å), 2 In at 2.99 and 3.01 Å and 7 Mg at 3.20 to 3.50 Å", "Mg7": "4 Ga at 2.71 to 3.11 Å, 6 Mg at 2.97 to 3.33 Å and 2 In at 2.99 Å", "Mg8": "4 Ga at 2.73 to 3.24 Å, 2 In at 2.92 and 3.40 Å and 5 Mg at 3.12 to 3.42 Å", "In1": "9 Mg at 2.85 to 3.51 Å and 2 Ga at 3.02 and 3.17 Å", "In2": "9 Mg at 2.92 to 3.46 Å and 3 Ga (1 at 3.25, 1 at 3.37 and 1 at 3.42 Å)", "Ga1": "7 Mg at 2.71 to 3.24 Å, 3 Ga (1 at 2.76, 1 at 2.85 and 1 at 3.31 Å) and 1 In at 3.42 Å", "Ga2": "7 Mg at 2.73 to 3.03 Å, 1 Ga at 2.85 Å and 1 In at 3.02 Å", "Ga3": "8 Mg at 2.82 to 3.11 Å and 2 In at 3.17 and 3.25 Å", "Ga4": "2 Ga at 2.76 and 3.31 Å, 7 Mg at 2.78 to 2.98 Å and 1 In at 3.37 Å"}, "lowest_mixture_of_other_formulas": [{"formula": "MgGa", "space_group": "Cmcm", "share_of_atoms": 0.476, "formation_energy_eV_per_atom": -0.173, "structure_is_by_analogy": true}, {"formula": "Mg6In2Ga", "space_group": "P-62m", "share_of_atoms": 0.429, "formation_energy_eV_per_atom": -0.145, "structure_is_from": "Alexandria"}, {"formula": "MgIn", "space_group": "P4/mmm", "share_of_atoms": 0.095, "formation_energy_eV_per_atom": -0.136, "structure_is_from": "the Materials Project"}], "energy_above_that_mixture_meV_per_atom": 77}, "notes_on_the_results": {"notes": ["No moments survive from a start with parallel spins."]}, "run_times": {"relaxation_and_ground_state": ["The learned potential PET-MAD, first guess at the structure, which DFT may not use (14 atoms): 13 s on 4 vCPUs (AMD EPYC).", "r²SCAN single point (14 atoms, 36 k-points, spin-polarised): 50 s on 4 vCPUs (AMD EPYC).", "r²SCAN single point, 3 runs (14 atoms): from 10 s (120 k-points, light settings) to 26 s (324 k-points) on 16 vCPUs (AMD EPYC), summing to 56 s.", "r²SCAN relaxation (14 atoms, 150 k-points, 7 steps): 56 s on 16 vCPUs (AMD EPYC).", "r²SCAN single point with band energies (14 atoms, 175 k-points, bands at 386 k-points): 45 s on 16 vCPUs (AMD EPYC).", "Together these used 46 vCPU-minutes."]}}